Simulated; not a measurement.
{"formula": "Fe3NiPt2", "space_group": "C2/m", "property": "magnetic moments under pressure", "method": {"name": "r²SCAN, from cells of slightly less and more volume with the shape and atoms relaxed, at 0 K", "program": "dft", "known_error": "In our tests of r²SCAN on three strongly magnetic metals, the net moment's fall with pressure was within 12% of the measured one in two of them, but three times too small in YFe₂, and in 29 crystals whose d ln m/d ln V was 1 or more, another meta-GGA found no magnetic order in half, and typically differed by a factor of two in the rest."}, "notes": ["The values leave out spin–orbit coupling.", "The remaining notes are on the crystal's structure and ground state.", "r²SCAN puts the magnetic metals Cr, Fe and Co too low in energy beside many of their compounds, so one that has been made can seem unstable, most of all where that element is among its competing phases.", "r²SCAN can give a metal moments that are too large, or that the real one lacks, and can choose the wrong order."], "caution": "Some of these results are doubtful; see the notes after them.", "values": {"log_moment_slope_with_log_volume": 0.45, "hydrostatic_bulk_modulus_GPa": 203}, "structure": {"cell": {"a": 13.065, "b": 2.682, "c": 4.527, "beta": 94.79}, "sites": [["Fe", "2a", 0, 0, 0], ["Fe", "4i", 0.1564, 0, 0.3683], ["Ni", "2d", 0, 0.5, 0.5], ["Pt", "4i", 0.337, 0, 0.1347]], "relaxed_in": "r²SCAN", "starting_structure": "a calculated one from the Alexandria database"}, "ground_state": {"method": "r²SCAN", "program": "dft", "energy_above_hull_meV_per_atom": 82, "magnetic_order": "ferromagnetic"}, "notes_on_the_results": {"notes": ["With 2% less and more volume (steps of 0.02 in ln V), and the shape and atoms relaxed, in the same magnetic order, the pressure changes by +4.26 and −3.85 GPa, which is a bulk modulus of 203 GPa. Each 1% of volume changes a by 0.35%, b by 0.37% and c by 0.27%, and the angles too.", "The integral of the spin density's size, which is 1.96 μB per atom, changes by −0.89% when squeezed and by +0.89% when stretched, so d ln m/d ln V is 0.45. The net moment changes by −0.084 and +0.085 μB per formula unit.", "Its elastic constants didn't settle whether the structure is mechanically stable, and these results are for it with its symmetry kept."]}, "run_times": {"this_property": ["r²SCAN relaxation in a fixed cell, 9 runs (6 atoms, 1,200 k-points, spin-polarised): from 17 s (2 steps) to 51 s (4 steps) on 16 vCPUs, summing to 4.9 min."]}}